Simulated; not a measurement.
{"series": "added X (12.0 per nm², or 1 for each (1×1) cell of the unreconstructed face), on bare Ag(100)", "what_changes": "the halogen X", "about": "These values are gathered from the members' own records, and the series may have further members that aren't given here. A pair of members is compared in the methods that have both. The methods disagree on it if two put it in opposite orders, each by more than any stated margin, and it's otherwise too close to tell if one is within that margin. Signs are counted likewise. A percentage is null where the mean size is within the margin. Agreement between methods doesn't show that they're right.", "quantities": [{"quantity": "the mean energy of 1/2 X₂(g) → X(surface), in eV", "methods_and_checks": ["r²SCAN+rVV10, on the lowest structures that a search on learned potentials and DFT's relaxations found. A mean or a change counts from the starting surface. RPBE and rev-vdW-DF2 are single points on the r²SCAN+rVV10 structures and lattice, and of those only rev-vdW-DF2 has dispersion. The cell keeps the untreated lattice, so a modified layer can be strained. Energies have no zero-point, thermal or spin–orbit terms, and none is a barrier. Against measurements, r²SCAN+rVV10 overbound atoms on metals by a mean 12% of their bonds (28% for halogens), where RPBE erred by 5%, and its shifts of levels were off by 38%. Both missed our marks."], "members": [{"member": "F", "note": "Back bonds broken in the cell: 16. Added atoms that lie beneath a neighbour: 11. Atoms other than H, N, O, S and halogens that lie over 1.2 Å from the starting places that they best match: 4 Ag (up to 1.8 Å; 4 lifted by over 1.5 Å, and at most 1.8).", "r²SCAN+rVV10": -2.72, "RPBE": -2.04, "rev-vdW-DF2": -2.35}, {"member": "Cl", "note": "Back bonds broken in the cell: 50. Added atoms that lie beneath a neighbour: 7. Atoms other than H, N, O, S and halogens that lie over 1.2 Å from the starting places that they best match: 9 Ag (up to 4.9 Å; 9 lifted by over 1.5 Å, and at most 2.9). With so many moved, another matching of the atoms could give far fewer broken and new bonds. New bonds among the surface's own atoms: 7 Ag–Ag.", "r²SCAN+rVV10": -1.66, "RPBE": -0.99, "rev-vdW-DF2": -1.35}, {"member": "Br", "note": "Back bonds broken in the cell: 57. Added atoms that lie beneath a neighbour: 7. Atoms other than H, N, O, S and halogens that lie over 1.2 Å from the starting places that they best match: 10 Ag (up to 4.9 Å; 10 lifted by over 1.5 Å, and at most 3.2). With so many moved, another matching of the atoms could give far fewer broken and new bonds. New bonds among the surface's own atoms: 9 Ag–Ag.", "r²SCAN+rVV10": -1.5, "RPBE": -0.83, "rev-vdW-DF2": -1.22}, {"member": "I", "note": "Back bonds broken in the cell: 51. Added atoms that lie beneath a neighbour: 7. Atoms other than H, N, O, S and halogens that lie over 1.2 Å from the starting places that they best match: 8 Ag (up to 6.3 Å; 8 lifted by over 1.5 Å, and at most 5.4). With so many moved, another matching of the atoms could give far fewer broken and new bonds. New bonds among the surface's own atoms: 5 Ag–Ag. The added atoms have parted a group of 8 of its own atoms from the rest, so which atom came from where is unsure.", "r²SCAN+rVV10": -1.23, "RPBE": -0.67, "rev-vdW-DF2": -1.02}], "agreement": {"margin": 0.03, "all methods": {"on_each_member's_sign": {"agree": 4, "disagree": 0}, "on_each_pair's_order": {"agree": 6, "disagree": 0}}, "RPBE against r²SCAN+rVV10": {"on_each_member's_sign": {"agree": 4, "disagree": 0}, "on_each_pair's_order": {"agree": 6, "disagree": 0}, "mean_difference": 0.645, "mean_absolute_difference_as_percent_of_the_mean_size": 36.3, "mean_absolute_difference_in_changes_between_members_as_percent_of_their_mean_size": 7.8}, "rev-vdW-DF2 against r²SCAN+rVV10": {"on_each_member's_sign": {"agree": 4, "disagree": 0}, "on_each_pair's_order": {"agree": 6, "disagree": 0}, "mean_difference": 0.292, "mean_absolute_difference_as_percent_of_the_mean_size": 16.5, "mean_absolute_difference_in_changes_between_members_as_percent_of_their_mean_size": 11.0}}}, {"quantity": "the change of the work function, in eV", "methods_and_checks": ["r²SCAN+rVV10, on the lowest structures that a search on learned potentials and DFT's relaxations found. A mean or a change counts from the starting surface. RPBE and rev-vdW-DF2 are single points on the r²SCAN+rVV10 structures and lattice, and of those only rev-vdW-DF2 has dispersion. The cell keeps the untreated lattice, so a modified layer can be strained. Energies have no zero-point, thermal or spin–orbit terms, and none is a barrier. Against measurements, r²SCAN+rVV10 overbound atoms on metals by a mean 12% of their bonds (28% for halogens), where RPBE erred by 5%, and its shifts of levels were off by 38%. Both missed our marks. A rebuilt layer's shift of levels depends on the structure that its search ended in, which all the methods share. In 76 such layers a second search moved it by a mean 22% (0.24 eV) in r²SCAN+rVV10, and by up to 2 eV, with a change of sign. It moved 78 plain overlayers' shifts by a mean 4%, and seven of those by 0.05 to 0.5 eV."], "members": [{"member": "F", "r²SCAN+rVV10": 1.61, "RPBE": 1.54, "rev-vdW-DF2": 1.51}, {"member": "Cl", "r²SCAN+rVV10": 1.41, "RPBE": 1.37, "rev-vdW-DF2": 1.24}, {"member": "Br", "r²SCAN+rVV10": 1.32, "RPBE": 1.25, "rev-vdW-DF2": 1.1}, {"member": "I", "r²SCAN+rVV10": 1.35, "RPBE": 1.26, "rev-vdW-DF2": 1.05}], "agreement": {"margin": 0.03, "all methods": {"on_each_member's_sign": {"agree": 4, "disagree": 0}, "on_each_pair's_order": {"agree": 5, "disagree": 0, "too_close_to_tell": 1}}, "RPBE against r²SCAN+rVV10": {"on_each_member's_sign": {"agree": 4, "disagree": 0}, "on_each_pair's_order": {"agree": 5, "disagree": 0, "too_close_to_tell": 1}, "mean_difference": -0.0675, "mean_absolute_difference_as_percent_of_the_mean_size": 4.7, "mean_absolute_difference_in_changes_between_members_as_percent_of_their_mean_size": 16.1}, "rev-vdW-DF2 against r²SCAN+rVV10": {"on_each_member's_sign": {"agree": 4, "disagree": 0}, "on_each_pair's_order": {"agree": 5, "disagree": 0, "too_close_to_tell": 1}, "mean_difference": -0.198, "mean_absolute_difference_as_percent_of_the_mean_size": 13.9, "mean_absolute_difference_in_changes_between_members_as_percent_of_their_mean_size": 69.9}}}, {"quantity": "the energy to take off Ag(g), in eV", "methods_and_checks": ["r²SCAN+rVV10. Each value is one local removal from the lowest structure that a search found, with ligands from within 5 Å. What stays behind was only relaxed, so a value is an upper bound, and can jump by several eV between members with the atom that was within reach and how well its hole heals. All the methods share those structures, so their agreement doesn't make such a jump a trend in etching. None has been checked against a measurement. RPBE and rev-vdW-DF2 are single points on the r²SCAN+rVV10 structures and lattice, and of those only rev-vdW-DF2 has dispersion. The cell keeps the untreated lattice, so a modified layer can be strained. Energies have no zero-point, thermal or spin–orbit terms, and none is a barrier."], "members": [{"member": "F", "note": "Bonds cut: 7 Ag–Ag and 3 Ag–F.", "r²SCAN+rVV10": 3.83, "RPBE": 2.24, "rev-vdW-DF2": 3.25}, {"member": "Cl", "note": "Bonds cut: 3 Ag–Ag and 4 Ag–Cl.", "r²SCAN+rVV10": 3.08, "RPBE": 1.9, "rev-vdW-DF2": 2.61}, {"member": "Br", "note": "Bonds cut: 4 Ag–Ag and 4 Ag–Br.", "r²SCAN+rVV10": 3.04, "RPBE": 1.83, "rev-vdW-DF2": 2.61}, {"member": "I", "note": "Bonds cut: 2 Ag–Ag and 4 Ag–I.", "r²SCAN+rVV10": 3.54, "RPBE": 2.49, "rev-vdW-DF2": 2.94}], "agreement": {"margin": 0.03, "all methods": {"on_each_member's_sign": {"agree": 4, "disagree": 0}, "on_each_pair's_order": {"agree": 4, "disagree": 1, "too_close_to_tell": 1}}, "RPBE against r²SCAN+rVV10": {"on_each_member's_sign": {"agree": 4, "disagree": 0}, "on_each_pair's_order": {"agree": 5, "disagree": 1}, "mean_difference": -1.26, "mean_absolute_difference_as_percent_of_the_mean_size": 37.3, "mean_absolute_difference_in_changes_between_members_as_percent_of_their_mean_size": 58.3}, "rev-vdW-DF2 against r²SCAN+rVV10": {"on_each_member's_sign": {"agree": 4, "disagree": 0}, "on_each_pair's_order": {"agree": 5, "disagree": 0, "too_close_to_tell": 1}, "mean_difference": -0.52, "mean_absolute_difference_as_percent_of_the_mean_size": 15.4, "mean_absolute_difference_in_changes_between_members_as_percent_of_their_mean_size": 21.9}}}, {"quantity": "the energy to take off AgX(g), in eV", "methods_and_checks": ["r²SCAN+rVV10. Each value is one local removal from the lowest structure that a search found, with ligands from within 5 Å. What stays behind was only relaxed, so a value is an upper bound, and can jump by several eV between members with the atom that was within reach and how well its hole heals. All the methods share those structures, so their agreement doesn't make such a jump a trend in etching. None has been checked against a measurement. RPBE and rev-vdW-DF2 are single points on the r²SCAN+rVV10 structures and lattice, and of those only rev-vdW-DF2 has dispersion. The cell keeps the untreated lattice, so a modified layer can be strained. Energies have no zero-point, thermal or spin–orbit terms, and none is a barrier."], "members": [{"member": "Cl", "note": "Bonds cut: 3 Ag–Ag and 6 Ag–Cl. It had 1 of its 1 ligand already.", "r²SCAN+rVV10": 2.78, "RPBE": 0.88, "rev-vdW-DF2": 2.17}, {"member": "Br", "note": "Bonds cut: 2 Ag–Ag and 5 Ag–Br. It had 1 of its 1 ligand already.", "r²SCAN+rVV10": 2.56, "RPBE": 1.21, "rev-vdW-DF2": 2.11}, {"member": "I", "note": "Bonds cut: 2 Ag–Ag and 5 Ag–I. It had 1 of its 1 ligand already.", "r²SCAN+rVV10": 2.36, "RPBE": 1.1, "rev-vdW-DF2": 1.92}], "agreement": {"margin": 0.03, "all methods": {"on_each_member's_sign": {"agree": 3, "disagree": 0}, "on_each_pair's_order": {"agree": 1, "disagree": 2}}, "RPBE against r²SCAN+rVV10": {"on_each_member's_sign": {"agree": 3, "disagree": 0}, "on_each_pair's_order": {"agree": 1, "disagree": 2}, "mean_difference": -1.5, "mean_absolute_difference_as_percent_of_the_mean_size": 58.6, "mean_absolute_difference_in_changes_between_members_as_percent_of_their_mean_size": 152.4}, "rev-vdW-DF2 against r²SCAN+rVV10": {"on_each_member's_sign": {"agree": 3, "disagree": 0}, "on_each_pair's_order": {"agree": 3, "disagree": 0}, "mean_difference": -0.5, "mean_absolute_difference_as_percent_of_the_mean_size": 19.5, "mean_absolute_difference_in_changes_between_members_as_percent_of_their_mean_size": 40.5}}}]}